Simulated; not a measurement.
{"formula": "Cu2BeSnSe4", "space_group": "I-4", "property": "surface energy and band edges", "of": {"face": "(1 0 2)", "terminations": ["half a plane of Se, with 2 Se at 1.67 Å beneath it as cut", "half a plane of Se, with Cu2BeSnSe at 0.20 Å beneath it as cut"]}, "method": {"name": "r²SCAN on a slab", "program": "dft", "known_error": "In our r²SCAN tests on ten faces, ionisation energies were 0.8 eV too low on average and up to 1.7 (MgO and ZnO), and seven faces' affinities 0.4 eV off on average and up to 1.2; the surface energy is untested."}, "notes": ["The band edges given are the crystal's own.", "The surface stress is rough: in our test on one face of a metal, it went from 0.8 to 1.9 N/m with the mesh and the thickness.", "The cut leaves half of one plane on each side, and a face that ends in a whole plane can have very different values.", "The cut breaks 5.7 Cu–Se (2.41 to 2.42 Å), 2.8 Sn–Se (2.57 Å) and 1.7 Be–Se (2.25 Å) bonds per nm², for the two new faces together.", "The slab's two sides differ, so its energy and stress are their means, and any pair of numbers is in the order of the terminations.", "The slab is bare and stoichiometric. A learned potential (PET-OMat) chose its cut and starting positions, from which r²SCAN relaxed it, with its middle held. A reconstruction may have been missed.", "The values leave out spin–orbit coupling.", "The remaining notes are on the crystal's structure and ground state.", "r²SCAN puts Cu's and Ag's filled d levels too high, so such a compound's gap is typically 0.6 to 1.1 eV too narrow, and can close."], "caution": "Some of these results are doubtful; see the notes after them.", "structure": {"cell": {"a": 5.593, "c": 11.016}, "sites": [["Cu", "2a", 0, 0, 0], ["Cu", "2c", 0, 0.5, 0.25], ["Be", "2b", 0, 0, 0.5], ["Sn", "2d", 0, 0.5, 0.75], ["Se", "8g", 0.224, 0.2507, 0.3871]], "relaxed_in": "r²SCAN", "starting_structure": "a calculated one, made by putting other elements into a structure from the Materials Project or the Crystallography Open Database and relaxing it with the learned potential PET-OMat", "slab": {"atoms": 144, "thickness_A": 17.7, "surface_cell": {"a": 5.59, "b": 31.4, "gamma": 90.0}}}, "values": {"mean_surface_energy_J_per_m2": 0.55, "ionisation_energy_eV": [5.36, 5.42], "electron_affinity_eV": [4.88, 4.94], "work_function_eV": [5.36, 5.42], "mean_tensile_surface_stress_averaged_over_directions_N_per_m": 0.6, "outer_atoms_move_out_from_slab_middle_A": [{"Se": -0.71}, {"Se": -0.01}]}, "ground_state": {"method": "r²SCAN", "program": "dft", "energy_above_hull_meV_per_atom": 18, "magnetic_order": "none"}, "notes_on_the_results": {"notes": ["Relaxing moves Se atoms by up to 2.1 Å, so the values are of a face that has rearranged, and may no longer end as it was cut.", "The slab has no gap, because its faces have states of their own or charge passes between them. Moments or a larger reconstruction could open a gap and lower the energy.", "HSE06 wasn't run on this slab, and so gives no band edges, but it gives the crystal a gap of 1.20 eV.", "Another cut of this face gives 0.49 J/m², as the mean of its two sides."]}, "run_times": {"this_property": ["The learned potential PET-OMat, first guess at the structure, which DFT may not use (8 atoms): 11 s on 4 vCPUs (AMD EPYC).", "The learned potential PET-OMat, screening and relaxations of candidate slabs, 5 runs (at most 128 atoms): from 60 s (1 face) to 7.1 min (14 faces) on 16 vCPUs (AMD EPYC), summing to 12 min.", "r²SCAN single point, 47 runs: from 21 s (32 atoms, 8 k-points, cell with vacuum) to 21 min (144 atoms, 20 k-points, cell with vacuum) on 16 vCPUs (AMD EPYC), summing to 2.8 h.", "r²SCAN single point, 6 runs: from 27 s (8 atoms, 225 k-points) to 49 s (24 atoms, 9 k-points, cell with vacuum) on 4 vCPUs (AMD EPYC), summing to 3.8 min.", "r²SCAN relaxation in a fixed cell, 18 runs (cell with vacuum): from 45 s (24 atoms, 16 k-points, 5 steps) to 20 min (144 atoms, 14 k-points, 8 steps) on 16 vCPUs (AMD EPYC), summing to 80 min.", "HSE06 single point with band energies (8 atoms, 5×5×5 k-mesh, bands at 1 k-point): 47 s on 16 vCPUs (AMD EPYC).", "r²SCAN single point with band energies, 2 runs (8 atoms, bands at 1 k-point): 12 s (5×5×5 k-mesh) and 13 s (128 k-points) on 4 vCPUs (AMD EPYC).", "r²SCAN single point with band energies (48 atoms, 60 k-points, bands at 22 k-points, cell with vacuum): 4.4 min on 16 vCPUs (AMD EPYC).", "HSE06 single point, 2 runs (cell with vacuum): 14 min (24 atoms, 9 k-points) and 29 min (32 atoms, 8 k-points) on 16 vCPUs (AMD EPYC).", "HSE06 single point, 3 runs (cell with vacuum): from 43 min (48 atoms, 6 k-points) to 1.9 h (64 atoms, 4 k-points) on 32 vCPUs (AMD EPYC), summing to 3.8 h.", "Together these used 204 vCPU-hours.", "These runs were for 9 cuts of its faces together."]}}